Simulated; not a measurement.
{"formula": "Ca4LaO(BO3)3", "space_group": "Cm", "property": "Seebeck coefficient against doping and temperature", "of": {"carriers": "electrons"}, "method": {"name": "Boltzmann equation at a constant relaxation time, on r²SCAN's bands with spin–orbit coupling", "program": "The DFT code and BoltzTraP2 26.3.1", "known_error": "In our only tests with gaps over 1 eV in r²SCAN, on three oxides and TiCoSb, whose gaps reach 2.2 eV, it fell short of all 14 measured coefficients, typically by a third. Our checks add no k-points between the lines that a note describes, so a value can occasionally be off by several times what they show, above all where many bands cross near an edge, as in a supercell."}, "notes": ["Each mass is that of one parabolic band with as many electrons and the same conductivity or Seebeck coefficient.", "The values without an axis are for grains of all orientations side by side. In so low a symmetry the axes are the conductivity's principal ones, which are found anew at each doping and temperature.", "While one sign of carrier conducts, the coefficient depends on how the relaxation time changes with energy, and not on its length. The second set of values has scattering in proportion to the density of states, which in doped crystals missed measurements by more, nearly always falling short, and sometimes had the wrong sign.", "The highest power factor is sought among the dopings of 10¹⁷ to 10²¹ per cm³ that give the coefficient the carriers' own sign, and leave the Fermi level within 0.5 eV of the gap.", "Doping only moves the Fermi level in the static crystal's bands, which is crude at 10²¹ per cm³. Phonon drag and polarons are left out, and whether the crystal can be so doped or so heated isn't calculated.", "The remaining notes are on the crystal's structure and ground state.", "The gap in r²SCAN is typically 20 to 30% too narrow, by our tests."], "structure": {"cell": {"a": 8.147, "b": 16.047, "c": 3.628, "beta": 101.4}, "sites": [["Ca", "4b", 0, 0.1144, 0], ["Ca", "4b", 0.1287, 0.3186, 0.3381], ["La", "2a", 0.3532, 0, 0.6652], ["B", "2a", 0.7412, 0, 0.3764], ["B", "4b", 0.3128, 0.1958, 0.7578], ["O", "2a", 0.1734, 0, 0.0818], ["O", "2a", 0.5683, 0, 0.279], ["O", "4b", 0.1601, 0.1687, 0.5588], ["O", "4b", 0.322, 0.2707, 0.9453], ["O", "4b", 0.326, 0.4252, 0.4247], ["O", "4b", 0.4554, 0.1485, 0.7631]], "relaxed_in": "r²SCAN", "starting_structure": "a measured one from the Crystallography Open Database"}, "values": {"net_doping_per_cm3": [1e+18, 1e+19, 1e+20, 1e+21], "seebeck_coefficient_microvolt_per_K": {"300 K": [-523, -331, -174, -40], "600 K": [-640, -442, -251, -72], "900 K": [-683, -485, -288, -98]}, "seebeck_coefficient_with_scattering_by_density_of_states_microvolt_per_K": {"300 K": [-416, -222, -66, -43], "600 K": [-551, -355, -176, -63], "900 K": [-623, -426, -236, -77]}, "seebeck_coefficient_by_axis_microvolt_per_K": {"best conducting": {"300 K": [-543, -351, -189, -44], "600 K": [-654, -456, -263, -78], "900 K": [-693, -494, -297, -102]}, "second": {"300 K": [-500, -306, -141, -11], "600 K": [-600, -402, -210, -25], "900 K": [-639, -441, -244, -47]}, "third": {"300 K": [-496, -306, -178, -57], "600 K": [-657, -460, -274, -94], "900 K": [-710, -512, -317, -127]}}, "conductivity_over_relaxation_time_1e18_per_ohm_m_s": {"300 K": [0.028, 0.27, 2.3, 15], "600 K": [0.02, 0.2, 1.8, 14], "900 K": [0.016, 0.16, 1.6, 12]}, "conductivity_over_relaxation_time_by_axis_1e18_per_ohm_m_s": {"best conducting": {"300 K": [0.047, 0.46, 4.2, 32], "600 K": [0.038, 0.38, 3.6, 30], "900 K": [0.033, 0.33, 3.2, 27]}, "second": {"300 K": [0.029, 0.28, 2.1, 7.7], "600 K": [0.015, 0.15, 1.4, 6.5], "900 K": [0.01, 0.1, 0.96, 5.3]}, "third": {"300 K": [0.0085, 0.08, 0.57, 5.4], "600 K": [0.0058, 0.057, 0.55, 5.2], "900 K": [0.0053, 0.053, 0.52, 4.9]}}, "fermi_level_above_the_conduction_band_bottom_eV": {"300 K": [-0.08, -0.02, 0.05, 0.19], "600 K": [-0.25, -0.13, 0.0, 0.19], "900 K": [-0.43, -0.26, -0.07, 0.17]}, "conductivity_mass_in_electron_masses": {"300 K": [1.0, 1.0, 1.2, 1.9], "600 K": [1.4, 1.4, 1.5, 2.0], "900 K": [1.7, 1.7, 1.8, 2.3]}, "seebeck_mass_in_electron_masses": {"300 K": [1.3, 1.3, 1.6, 1.3], "600 K": [1.6, 1.6, 1.6, 1.2], "900 K": [1.4, 1.4, 1.4, 1.2]}, "highest_power_factor_over_relaxation_time_1e10_W_per_m_K2_s": {"300 K": 7.6, "600 K": 14, "900 K": 17}, "doping_at_that_power_factor_per_cm3": {"300 K": 2e+20, "600 K": 3e+20, "900 K": 4e+20}, "seebeck_coefficient_at_that_power_factor_microvolt_per_K": {"300 K": -133, "600 K": -173, "900 K": -183}, "gap_of_these_bands_eV": 4.95}, "ground_state": {"method": "r²SCAN", "program": "dft", "energy_above_hull_meV_per_atom": 1, "magnetic_order": "none"}, "notes_on_the_results": {"notes": ["The bands have a gap of 4.95 eV, against a gap of 4.95 eV without spin–orbit coupling. r²SCAN puts empty f bands too low and filled ones too high, so these results would be unreliable if the narrow f bands of La lay near a band edge, which this calculation doesn't tell.", "Within 0.3 eV of their bottom, the conduction bands have minima at Γ (one valley).", "The sums count the calculated bands' states within 1.2 eV of the band edges, with BoltzTraP2's limit on the Fermi function's argument (fd._FD_XMAX) set to 60. For the second set, our script finds the mean squared velocity at each energy in bins of 0.005 meV, on up to eight randomly shifted k-meshes.", "BoltzTraP2 interpolated the bands from 404 k-points that symmetry leaves distinct, and misses further points near the edges by about 1 meV. The crystal's lattice planes lie up to 8.0 Å apart, so each k-point near a band edge was put on a line of 16 across the zone, at right angles to those planes. As a check, the sums were repeated with lines of half as many, and with a Fourier series that is smoother from one line to the next, each time with other random shifts. That changes the given tables of Seebeck coefficients and conductivities by 1% or less, with a coefficient's size taken as at least 86 μV/K and at most 500."]}, "run_times": {"this_property": ["r²SCAN+SOC single point with band energies, 5 runs (18 atoms, 48 k-points): from 25 s (bands at 5 k-points) to 3.8 min (bands at 146 k-points) on 16 vCPUs, summing to 8.8 min.", "BoltzTraP2, band interpolation and Boltzmann transport, 3 runs (18 atoms, 32 bands): from 69 s to 1.9 min (both of those: 404 irreducible k-points) on 4 vCPUs (Intel Xeon), summing to 4.7 min.", "BoltzTraP2, band interpolation and search for valleys (18 atoms, 32 bands, 118 irreducible k-points): 4 s on 4 vCPUs (AMD EPYC).", "Together these used 2.7 vCPU-hours."]}}